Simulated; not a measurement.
{"formula": "Y4Cu2Ga5", "space_group": "P2/m", "property": "optical response and colour of a metal", "method": {"name": "r²SCAN", "program": "dft", "known_error": "In our tests on 21 metals, its reflectance near 633 nm missed the measured one by 4 percentage points in the median, but by 19 to 28 in copper, TiN and AuAl₂, and in an earlier test by 38 in VN."}, "notes": ["The spectrum is that of independent particles, without local fields or spin–orbit coupling. The free electrons' damping isn't calculated, but taken as 0.1 eV. The transitions between bands are smeared by 0.1 eV, and their lifetimes, which would smooth peaks and dips, are left out.", "A reflectance is a flat surface's at normal incidence, and the colour is that of its mirror reflection in daylight. They and ε are means over polarisations. The film is free-standing and has that mean ε, and the sunlight is AM1.5G. The sphere is far smaller than the wavelength, and a value for a range is a mean over photon energy.", "The lowest plasmon is taken as the first energy at which ε₁ rises through zero with an ε₂ under 2, or under 5 if that zero is sharp. The strongest peak of energy loss can lie far higher. Over 8 eV ε₁ often grazes zero, so the plasmon can be many eV wide, and another zero could have counted. Its energy hasn't been tested against measurement."], "caution": "The crystal's structure or ground state is in some doubt; see the notes after the results.", "structure": {"cell": {"a": 6.965, "b": 3.642, "c": 8.979, "beta": 94.48}, "sites": [["Y", "2m", 0.2438, 0, 0.5656], ["Y", "2m", 0.3183, 0, 0.1243], ["Cu", "2n", 0.4348, 0.5, 0.3668], ["Ga", "1b", 0, 0.5, 0], ["Ga", "2n", 0.0601, 0.5, 0.3028], ["Ga", "2n", 0.3158, 0.5, 0.8388]], "relaxed_in": "r²SCAN", "starting_structure": "a guess, made by putting other elements into a known structure and scaling its cell"}, "values": {"unscreened_plasma_energy_of_free_electrons_eV": 4.23, "least_unscreened_plasma_energy_over_polarisations_eV": 3.14, "polarisation_of_plasmon_and_onset": "in the direction in which the crystal conducts best", "lowest_plasmon_eV": 13.98, "interband_onset_eV": null, "reflectance_percent": {"450 nm": 50, "550 nm": 52, "633 nm": 55, "650 nm": 56}, "permittivity_at_633_nm": {"ε1": -3.6, "ε2": 16}, "interband_ε2": {"0.5 eV": 71, "0.75 eV": 47, "1 eV": 34, "1.25 eV": 24, "1.5 eV": 20, "2 eV": 15, "3 eV": 13, "5 eV": 6.7}, "plasmonic_quality_−ε1/ε2_at_633_nm": 0.23, "colour_CIELAB": {"L*": 78, "a*": 1, "b*": 2, "C*": 3}, "sunlight_absorbed_by_an_opaque_piece_percent": 38, "daylight_through_a_10_nm_film_percent": 28, "width_of_hyperbolic_range_eV": 0.0, "absorption_of_a_small_sphere_in_water_um2_per_um3": {"400 to 700 nm": 19, "700 to 1350 nm": 5.7}, "mean_interband_ε2_from_800_to_2500_nm": 36}, "ground_state": {"method": "r²SCAN", "program": "dft", "energy_above_hull_meV_per_atom": 172, "magnetic_order": "none"}, "notes_on_the_results": {"notes": ["The free electrons' plasma energy is 4.23 eV (5.3 along b, 3.9 at 41° from a and 3.1 at 45° from c). The plasmon is given for light polarised in the direction in which the crystal conducts best. With the transitions between bands, the lowest plasmon lies at 13.98 eV, where that polarisation's ε₁ rises through zero and ε₂, with the free electrons' part, is 0.32.", "For light polarised in the direction in which the crystal conducts best, the ε₂ of the transitions between bands is already over 1 at 0.3 eV, the lowest energy that is looked at, so no onset is given. A clear window, in which it stays under 1 just above the plasmon, is looked for only where the plasmon lies under 5 eV.", "At 633 nm, depending on the polarisation, the reflectance runs from 54 to 58%, a contrast of 4 points.", "The absorption of a small sphere of it in water has no strong, clear peak between 0.5 and 5 eV, but rises to 80 μm² per μm³ by 5 eV. The sphere's plasmon needs ε₁ near −3.5 and a small ε₂.", "From 2.09 eV to 2.30 eV, ε₁ is negative for one polarisation and positive for another. But to count as hyperbolic it has to be larger in size than ε₂ in both, and no such range is 0.05 eV wide. Within that stretch it comes nearest at 2.20 eV, where ε is −3.3 + 11i along b and 0.44 + 18i at 26° from a.", "The remaining notes are on the crystal's structure and ground state.", "Started from a learned potential's guess instead, DFT relaxes the crystal into another form, with space group P2/m and 21.06 Å³ per atom, which is 33 meV per atom lower, and which the energy above the hull doesn't count."]}, "run_times": {"this_property": ["r²SCAN single point with independent-particle optics (11 atoms, 240 k-points, 120-point k-mesh for the optics, 162 bands, k·p interpolation between the k-points): 85 s on 16 vCPUs (Intel Xeon)."]}}